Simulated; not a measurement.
{"formula": "C20H17ClN2O4", "space_group": "P1", "property": "refractive index and optical absorption", "method": {"name": "r²SCAN+rVV10 by independent particles, moved to HSE06's gap, without excitons, local fields, phonons or spin–orbit coupling", "program": "dft", "known_error": "In our tests on three crystals of molecules or rare-gas atoms the refractive index was 6 to 9% too high, partly because their relaxed cells are denser than the measured ones."}, "notes": ["Local fields, which are strong in a molecule or a molecular ion, would lower the index most along its bonds, and can halve the birefringence, though they hardly changed a carbonate's.", "The onsets rest on HSE06's gap, which is too narrow in such crystals, and leave out excitons, which lower a real edge and so take back much of that error, or reverse it. In our two tests, that gap lay 0.3 and 0.4 eV above the measured edge of absorption.", "Coordinates of k are in the reciprocal axes of the conventional cell.", "The remaining notes are on the crystal's structure and ground state.", "In a crystal of molecules, the gap in r²SCAN+rVV10 was typically 35 to 45% narrower than by G₀W₀ in our tests."], "structure": {"cell": {"a": 5.442, "b": 8.933, "c": 9.287, "alpha": 70.06, "beta": 81.19, "gamma": 84.18}, "sites": [["C", "1a", 0, 0, 0], ["C", "1a", 0.0327, 0.3473, 0.5926], ["C", "1a", 0.1155, 0.0985, 0.1924], ["C", "1a", 0.1469, 0.0954, 0.0406], ["C", "1a", 0.2751, 0.445, 0.9745], ["C", "1a", 0.278, 0.5937, 0.1562], ["C", "1a", 0.3416, 0.183, 0.9273], ["C", "1a", 0.3708, 0.6235, 0.2743], ["C", "1a", 0.3881, 0.4728, 0.1007], ["C", "1a", 0.5767, 0.5333, 0.3373], ["C", "1a", 0.5925, 0.3823, 0.1641], ["C", "1a", 0.623, 0.3625, 0.8008], ["C", "1a", 0.669, 0.2328, 0.7465], ["C", "1a", 0.687, 0.4133, 0.2816], ["C", "1a", 0.7781, 0.4896, 0.7501], ["C", "1a", 0.7802, 0.9207, 0.2578], ["C", "1a", 0.8155, 0.9147, 0.1083], ["C", "1a", 0.8745, 0.2224, 0.6411], ["C", "1a", 0.933, 0.0105, 0.3001], ["C", "1a", 0.9845, 0.4788, 0.645], ["H", "1a", 0.0288, 0.9933, 0.8844], ["H", "1a", 0.1122, 0.5743, 0.6032], ["H", "1a", 0.086, 0.4053, 0.0156], ["H", "1a", 0.1982, 0.3429, 0.5124], ["H", "1a", 0.1186, 0.6641, 0.1065], ["H", "1a", 0.2377, 0.1651, 0.2271], ["H", "1a", 0.2619, 0.5566, 0.8783], ["H", "1a", 0.2824, 0.7169, 0.3175], ["H", "1a", 0.4764, 0.0156, 0.8166], ["H", "1a", 0.6497, 0.5563, 0.4296], ["H", "1a", 0.6779, 0.2866, 0.1233], ["H", "1a", 0.6366, 0.8545, 0.3429], ["H", "1a", 0.7005, 0.8415, 0.0764], ["H", "1a", 0.7413, 0.5918, 0.7892], ["H", "1a", 0.8468, 0.3426, 0.3301], ["H", "1a", 0.9124, 0.1195, 0.6036], ["H", "1a", 0.9096, 0.0102, 0.4181], ["O", "1a", 0.0573, 0.8456, 0.6986], ["O", "1a", 0.3666, 0.0229, 0.5437], ["O", "1a", 0.4186, 0.7465, 0.5763], ["O", "1a", 0.4484, 0.8355, 0.7853], ["N", "1a", 0.414, 0.3286, 0.9111], ["N", "1a", 0.4892, 0.1261, 0.8265], ["Cl", "1a", 0.3216, 0.8635, 0.6489]], "relaxed_in": "r²SCAN+rVV10", "starting_structure": "a measured one from the Crystallography Open Database"}, "values": {"refractive_index_at_long_wavelengths": 1.81, "electronic_permittivity": 3.27, "refractive_index_at_589_nm": 1.87, "refractive_index_at_589_nm_by_polarisation": {"at 52° from a": 1.69, "at 32° from b": 1.9, "at 40° from a": 2.0}, "birefringence_at_long_wavelengths": 0.256, "birefringence_at_589_nm": 0.317, "abbe_number": 17, "onset_of_direct_absorption_at_1_per_μm_eV": 4.17, "onset_above_band_gap_eV": 0.04, "onset_of_direct_absorption_at_10_per_μm_eV": 4.17, "direct_absorption_at_589_nm_per_μm": 0, "efficiency_of_an_ideal_solar_cell_0.5_μm_thick_by_direct_absorption_percent": 0.0}, "ground_state": {"method": "r²SCAN+rVV10", "program": "dft", "energy_above_hull_meV_per_atom": 385, "magnetic_order": "none"}, "notes_on_the_results": {"notes": ["Every transition is moved up by 0.69 eV, which makes the least direct gap 4.17 eV, as in HSE06. The band gap in HSE06 is 4.12 eV, and without phonons nothing is absorbed between the two.", "The transition across r²SCAN+rVV10's least direct gap, at the zone-boundary point k = (0.5, 0, 0.5), is weak: its Kane energy 2|p|²/m is 0.18 eV, as a mean over polarisations. The first transition at that point whose mean Kane energy is 1 eV or more lies 0.19 eV higher. But absorption is strong just above that gap, so the transition across the least direct gap doesn't describe the edge.", "Some polarisation reaches 1 per μm at 4.17 eV, and at 4.30 eV all of them do, a spread of 0.14 eV. The first polarisation lies at 44° from a and the last at 45° from a, 89° apart.", "Up to 11 eV, the mean ε₂, smoothed by 0.1 eV, has 6 peaks, of which the lowest in energy and the most prominent are 5.8 at 4.3 eV, 0.92 at 4.9 eV, 5.7 at 6.1 eV and 1.6 at 9.5 eV.", "The remaining notes are on the crystal's structure and ground state.", "Its volume ends 8% smaller than in the measured structure from which it began. The calculation leaves out thermal and zero-point expansion."]}, "run_times": {"this_property": ["HSE06 single point with band energies (44 atoms, 18 k-points, bands at 8 k-points): 38 s on 16 vCPUs (AMD EPYC).", "r²SCAN+rVV10 single point with independent-particle optics (44 atoms, 45 k-points, 173 bands, k·p interpolation between the k-points): 48 s on 16 vCPUs (AMD EPYC).", "r²SCAN+rVV10 single point with independent-particle optics (44 atoms, 45 k-points, 1 k-point for the optics, 61 empty bands): 37 s on 16 vCPUs (AMD EPYC).", "Together these used 33 vCPU-minutes."]}}